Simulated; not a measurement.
{"formula": "FeSO4", "space_group": "Pnma", "property": "relaxed structure and ground state", "method": {"name": "AM05", "program": "VASP 6.6.1", "in_general": "The crystal is relaxed with density functional theory in VASP, a plane-wave PAW code, using AM05, a GGA functional, with spin. DFT starts from a learned potential's guess (PET-MAD or PET-OMat) where that lies near the starting structure, and from the starting structure too where the guess goes far. A few collinear magnetic orders are tried wherever a moment survives, and the relaxation keeps the starting symmetry unless such an order lowers it. All this is at 0 K, for perfectly ordered crystals, without zero-point energy, spin–orbit coupling, a Hubbard U or long-range dispersion forces. VASP gives the energies, forces and stresses, and our own optimiser moves the atoms and the cell, with the stress corrected for the finite cutoff.", "caveats": ["The ground state's runs didn't search the filling of the open d or f shell, so a state of lower energy, perhaps with a gap, may have been missed."]}, "structure": {"cell": {"a": 8.73, "b": 6.685, "c": 4.851}, "sites": [["Fe", "4a", 0, 0, 0], ["S", "4c", 0.176, 0.25, 0.4716], ["O", "4c", 0.1197, 0.25, 0.7621], ["O", "4c", 0.3489, 0.25, 0.4621], ["O", "8d", 0.1234, 0.0663, 0.3318]], "relaxed_in": "AM05", "starting_structure": "a measured one from the Crystallography Open Database", "before_relaxation": {"space_group": "Pnma", "cell": {"a": 8.704, "b": 6.801, "c": 4.787}, "sites": [["Fe", "4a", 0, 0, 0], ["S", "4c", 0.1782, 0.25, 0.4766], ["O", "4c", 0.1222, 0.25, 0.7681], ["O", "4c", 0.3496, 0.25, 0.4686], ["O", "8d", 0.1259, 0.0708, 0.3377]]}}, "values": {"volume_Å3_per_atom": 11.8, "density_g_per_cm3": 3.56, "band_gap_eV": 0.0, "magnetic_order": "antiferromagnetic", "net_spin_moment_μB_per_formula_unit": 0.0, "largest_atomic_spin_moment_μB": 3.29}, "measured": ["Measured at an unlisted temperature: a = 8.704 Å, b = 6.801 Å and c = 4.787 Å (Weil, Acta Crystallographica E, 2007; COD 2216658). The relaxed volume is 0.1% smaller. In the measured cell, the relaxed fractional coordinates put every atom within 0.05 Å of its measured place."], "notes_on_the_results": {"notes": ["Relaxed FeSO₄: space group Pnma, 24 atoms in the primitive cell, 11.80 Å³ per atom, 3.56 g/cm³", "Neighbours: Fe has 6 O (2 at 1.99, 2 at 2.14 and 2 at 2.28 Å) [FeO₆ octahedron, uneven bonds, angles 76 to 104°]. S has 4 O (2 at 1.48, 1 at 1.49 and 1 at 1.51 Å). O1 has 1 S at 1.49 Å and 2 Fe at 2.28 Å. O2 has 1 S at 1.51 Å and 2 Fe at 2.14 Å. O3 has 1 S at 1.48 Å and 1 Fe at 1.99 Å (S–O–Fe 137°). The shortest Fe–Fe distance is 3.34 Å.", "Elemental S couldn't be calculated in AM05, so there is no formation energy.", "Elemental O couldn't be calculated in AM05, so there is no formation energy.", "Magnetism: antiferromagnetic, with no net moment. Spins are parallel out to 3.34 Å, and opposed in all of the Fe–Fe pairs at 4.85 Å and in half at 4.99 Å. The spins form (001) layers 2.4 Å apart, two up and two down. The moments within atomic spheres, whose radii are about 0.4 of each atom's shortest bond and so grow with it, are Fe ±3.29, O1 ±0.04, O2 ±0.06, O3 ±0.04 μB.", "This is the lowest state found from 14 collinear starts. On the structure relaxed from parallel spins, rougher runs with fewer k-points give the states these energies in meV per Fe, by the share of Fe–Fe pairs that are opposed: this order (none at 3.34 Å, all at 4.85 Å and half at 4.99 Å), −10.0; none at 3.34 Å, none at 4.85 Å and all at 4.99 Å, −5.3; none at 3.34 Å, none at 4.85 Å and half at 4.99 Å, −3.0; parallel, 0; all at 3.34 Å, none at 4.85 Å and none at 4.99 Å, +28. With the full k-points, and relaxed only where that promised a gain, this state lies 10.0 meV per Fe below parallel spins. Relaxing this order promised next to no gain, so its structure is the one to which the parallel start relaxed. The list leaves out further states, from +9.5 up.", "Band gap (AM05): none, or under 0.05 eV, as the valence and conduction bands touch or nearly do. The density of states at the Fermi level, averaged over about 0.1 eV, is 0.87 per eV per atom."]}, "run_times": {"this_calculation": ["VASP, AM05 single point, 22 runs: from 5.0 min (24 atoms, 160 k-points, spin-polarised) to 2.5 h (48 atoms, 24 k-points, spin-polarised, light settings) on 32 vCPUs, summing to 21 h.", "The learned potential PET-OMat, finite-difference Hessian to precondition DFT's relaxation (24 atoms): 11 s on 4 vCPUs (Intel Xeon).", "VASP, AM05 relaxation (24 atoms, 72 k-points, spin-polarised, 4 steps): 72 min on 32 vCPUs (AMD EPYC).", "VASP, AM05 single point with band energies (48 atoms, 80 k-points, bands at 72 k-points, spin-polarised): 61 min on 32 vCPUs (Intel Xeon).", "Together these used 753 vCPU-hours."]}}